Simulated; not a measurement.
{"formula": "Ni5AsSe2", "space_group": "I4/mmm", "property": "plasma frequency and Fermi velocity", "method": {"name": "r²SCAN+rVV10", "program": "The DFT code and BoltzTraP2 26.3.1", "known_error": "In our tests on 28 metals, its plasma frequencies missed the measured ones by 13% in the median and were mostly too high, most of all in the magnets Fe and FeSn, at 1.7 and 2.6 times the measured."}, "notes": ["BoltzTraP2 interpolated the bands from 180 irreducible k-points. The sums over the Fermi surface are at 300 K, without spin–orbit coupling. The plasma frequency is Drude's, unscreened. All electrons are taken to have one mean free path λ, which isn't calculated. Correlations that make electrons heavier are left out.", "These are the figures of the magnetic order that is given, and can change much with that order."], "caution": "The crystal's structure or ground state is in some doubt; see the notes after the results.", "structure": {"cell": {"a": 3.619, "c": 17.586}, "sites": [["Ni", "2a", 0, 0, 0], ["Ni", "8g", 0, 0.5, 0.0965], ["As", "2b", 0, 0, 0.5], ["Se", "4e", 0, 0, 0.1789]], "relaxed_in": "r²SCAN+rVV10", "starting_structure": "a calculated one from the Alexandria database"}, "values": {"plasma_frequency_eV": 3.52, "rms_fermi_velocity_1e5_m_per_s": 3.14, "resistivity_times_mean_free_path_1e-16_ohm_m2": 14.1, "lowest_plasma_frequency_eV": 1.48, "highest_plasma_frequency_eV": 4.19, "resistivity_times_mean_free_path_along_best_axis_1e-16_ohm_m2": 10.2, "resistivity_times_mean_free_path_along_worst_axis_1e-16_ohm_m2": 61.0, "spin_polarisation_of_current_percent": 40}, "ground_state": {"method": "r²SCAN+rVV10", "program": "dft", "energy_above_hull_meV_per_atom": 23, "magnetic_order": "ferromagnetic", "kind_of_order_is_decided_in_this_method": false}, "notes_on_the_results": {"notes": ["The plasma frequency is 4.19 eV in the ab plane and 1.48 along c, with a root mean square of 3.52.", "The resistivity times λ is 10.2 × 10⁻¹⁶ Ω m² in the ab plane and 61.0 along c, with a harmonic mean of 14.1.", "The mean plasma frequency is 2.94 eV for the majority spin and 1.94 eV for the minority spin, which add in squares. In these sums the two spins have 0.26 and 0.43 states per eV and atom, with root-mean-square velocities of 4.28 and 2.19 × 10⁵ m/s. With one relaxation time, the current's spin polarisation is 40%, in favour of the majority spin.", "The remaining notes are on the crystal's structure and ground state.", "The magnetic order is undecided, since the lowest states are too close to rank with confidence. DFT often gives a metal weak moments that the real one lacks, so this one's may not be real."]}, "run_times": {"this_property": ["r²SCAN+rVV10 single point with band energies, 3 runs (8 atoms, 784 k-points, spin-polarised): from 14 s (bands at 72 k-points) to 32 s (bands at 320 k-points) on 16 vCPUs (AMD EPYC), summing to 64 s.", "BoltzTraP2, band interpolation and Boltzmann transport, 2 runs (8 atoms, 12 bands): 5 s (72 irreducible k-points) and 6 s (180 irreducible k-points) on 4 vCPUs (AMD EPYC).", "Together these used 18 vCPU-minutes."]}}